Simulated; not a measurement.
{"subject": "Diffusion of one Ru adatom on two layers of pseudomorphic Pd on Cu(100)", "series": ["Adatoms on two layers of pseudomorphic Pd on Cu(100), in which the adatom changes", "Ru adatoms on Cu(100), with a pseudomorphic cap beneath them, in which the cap changes"], "substrate": "The cell has Cu₆₄Pd₃₂ and one adatom, in 10.07 × 10.07 Å at 90°, and is 24.4 Å high. It was cut from the fcc crystal (a = 3.561 Å in r²SCAN+rVV10), with close-packed rows along x, and its lowest 32 atoms are held. The added element's arrangement is a chosen model, begun on the sites that continue the metal's own stacking, and wasn't compared with others, such as mixed, clustered or misfitted ones. The clean slab was relaxed in each semilocal method, also from one random shake, which found nothing lower by over 0.02 eV. The lowest site's slab was also relaxed without its adatom. It ended under that clean slab, by 1.98 eV in r²SCAN+rVV10 (with atoms moved by up to 1.3 Å), 1.91 eV in PBEsol (with atoms moved by up to 1.3 Å) and 1.30 eV in RPBE (with atoms moved by up to 1.3 Å). So there adsorption energies count from that reconstructed layer, which this cell's size may select, and whose arrangement the site may or may not share. The clean surface's other values, the changes from it and the names of places are of the first structure. No other reconstruction was tried, whatever the real face does.", "method": {"r²SCAN+rVV10": "Plane-wave PAW in the DFT code, with a cutoff of 450 eV (the middle of a smooth one), 3 × 3 k-points centred on Γ, Gaussian smearing of 0.15 eV extrapolated to zero, and a dipole correction. Spin is collinear, with a free moment. Each site and saddle is converged to 0.03 eV/Å on DFT's own forces, and each saddle's DFT curvature along its path is negative or nearly zero, unless a doubt says otherwise. Forces had an SCF tolerance of 1e-6 eV an atom, which is looser than the default. Each energy had the default, and the program's search for lower electronic states.", "PBEsol": "Converged in the same way at its own lattice constant (+0.1%), with a cutoff of 420 eV. r²SCAN+rVV10's points didn't give its barriers, so it had a search of its own, from those paths.", "RPBE": "Converged in the same way at its own lattice constant (+3.2%), with a cutoff of 420 eV. r²SCAN+rVV10's points didn't give its barriers, so it had a search of its own, from those paths.", "search": "The learned potential PET-MAD-S v1.6.0 and then PET-OMat-S v1.0.0, corrected to this case's 377 r²SCAN+rVV10 points, proposed the structures. From 5 unlike places it found 29 sites and traced 72 paths between sites, and 6 exchanges with one surface atom, of which DFT followed the lowest if it came within about 0.6 eV of the hops. Every energy here is DFT's, but which sites a saddle joins, and the stability of each point in other directions, rest on that corrected potential.", "left_out": "The energies have no zero-point or thermal part, and no spin–orbit coupling. The cell is neutral, and the surface has no defects but those named."}, "known_errors": ["No measurement on a strained, capped, alloyed or partly covered metal was compared. Against 87 measured barriers on flat faces, mostly of metals, r²SCAN+rVV10's median error is 26% (0.08 eV), more often too high than too low, which misses our mark of 20%. Between cases that share an adatom or a substrate and differ by over 0.1 eV, it has the right order in 169 of 186 pairs, with a mean error of 47% of the mean difference. The measurements have errors too, and those of different laboratories sometimes differ severalfold. On the 67 that all three have, the median errors are 25% in r²SCAN+rVV10, 26% in PBEsol and 19% in RPBE.", "Against 26 measured adsorption energies of metal atoms, nearly all on metals, r²SCAN+rVV10's median error is 26% (0.53 eV; always guessing the measured median gives 15%), and it binds too strongly in 21. That misses our mark of 10%.", "A harder search from other starts, begun on another potential, was made for 24 random cases of this sort. It changed none of 31 barriers by over 0.03 eV, and 2 more had a value in only one of the searches. Rearranged structures are only met by chance, and it met one over 0.1 eV below the usual search's lowest in 1 of those cases. In one its lowest site was 1.6 eV (20%) higher.", "In 15 random cases on flat metals, two more layers with a finer k-mesh and more vacuum changed barriers by a mean of 0.01 eV (2% of their mean size) and at most 0.03 eV, and adsorption energies by a mean of 0.04 eV (1% or less of their mean size) and at most 0.14 eV. In 1 case the larger cell gave no barrier. In one more the two cells' lowest sites were unlike structures, 2.8 eV apart.", "In 11 random cases on flat metals, a wider cell changed barriers by a mean of 0.01 eV (3% of their mean size) and at most 0.07 eV, and adsorption energies by a mean of 0.04 eV (1% of their mean size) and at most 0.11 eV. In one more the two cells' lowest sites were unlike structures, 1.1 eV apart."], "meanings": "An adsorption energy is from the clean slab and the free atom, and is negative where the atom binds. A barrier for hopping is the highest saddle on the lowest route that was found from the adatom's lowest site to a copy of it, less that site's energy. A structure counts as rearranged, and not as a site, if an atom of the slab has left its place, or if the adatom lies over 2 Å below where it would touch the slab from above (by covalent radii). In an exchange the adatom takes a surface atom's place, and that atom becomes the adatom. Its barrier also counts from the lowest site.", "doubts": ["Some of these results are doubtful; see the notes after them."], "energies_eV": {"barrier for hopping, in the easiest direction": {"r²SCAN+rVV10": 0.358}, "barrier for exchange with a surface atom": {"r²SCAN+rVV10": 0.354}, "adsorption energy": {"r²SCAN+rVV10": -4.496, "PBEsol": -5.098, "RPBE": -3.801}, "adsorption energy in the rearranged structure": {"r²SCAN+rVV10": -5.107}}, "not_found": ["PBEsol has no barrier for hopping in the easiest direction, as its search was stopped before it had converged both the site and the saddle.", "RPBE has no barrier for hopping in the easiest direction, as its search ended with no route whose site and highest saddle it had both matched to converged ones.", "The barrier for hopping in any other direction isn't given in r²SCAN+rVV10, as r²SCAN+rVV10's lowest route is at its top mostly a shift of the whole reconstructed layer, and not a move of the adatom. That route's top lies 0.57 eV above the site.", "The barrier for hopping in any other direction isn't given in PBEsol, as PBEsol's lowest route is at its top mostly a shift of the whole reconstructed layer, and not a move of the adatom. That route's top lies 0.78 eV above the site.", "PBEsol has no barrier for exchange with a surface atom, as its search was stopped before it had converged both the site and the saddle."], "agreement_between_methods": ["The adsorption energy spans 1.297 eV among these 3 methods, or 29% of their mean size.", "They agree on the sign of each energy that more than one of them gives."], "routes_in_r²SCAN+rVV10": {"barrier for hopping, in the easiest direction": "On the corrected potential the route has 2 moves, of 0.0 and 2.5 Å, and advances by (2.5, 0.0) Å. A move of under 0.3 Å is the surface's own rearrangement, such as a dimer's flip.", "barrier for exchange with a surface atom": "On the corrected potential the Pd atom that is pushed out ends 3.3 Å from where the adatom was."}, "sites_and_saddles_in_r²SCAN+rVV10": {"lowest site": {"nearest_neighbours_A": "4 Pd at 2.51", "height_over_the_clean_slab's_outermost_atom_A": 1.66, "most_displaced_atom_of_the_slab": "Pd, by 1.30 Å, with its neighbours 2 Pd at 2.52, 2 Cu at 2.61, 2 Pd at 2.73, 2 Pd at 2.74, 2 Pd at 2.81, 2 Pd at 2.82 Å", "adatom's_Bader_charge_e": 0.45, "adatom's_Hirshfeld_moment_muB": 3.04, "cell's_moment_muB": 5.23, "change_in_the_work_function_eV": -0.55, "atoms_around_the_adatom_A": "Ru 0.00 0.00 0.00; Pd -1.29 -1.36 -1.67; Pd 1.29 -1.36 -1.67; Pd 1.29 1.36 -1.67; Pd -1.29 1.36 -1.67; Pd 0.00 0.00 -3.81; Pd 0.00 -3.73 -1.34; Pd 0.00 3.73 -1.35"}, "saddle of the hop in the easiest direction": {"energy_over_the_lowest_site_eV": 0.358, "nearest_neighbours_A": "1 Pd at 2.38, 1 Pd at 2.41, 1 Pd at 2.61, 1 Pd at 2.77", "height_over_the_clean_slab's_outermost_atom_A": 1.2, "most_displaced_atom_of_the_slab": "Pd, by 1.86 Å, with its neighbours 1 Pd at 2.54, 1 Pd at 2.59, 1 Pd at 2.60, 1 Pd at 2.81, 1 Pd at 2.82 Å", "adatom's_Bader_charge_e": 0.45, "adatom's_Hirshfeld_moment_muB": 2.88, "cell's_moment_muB": 4.87, "change_in_the_work_function_eV": -0.44, "adatom's_rough_share_of_the_motion_along_the_path": 0.47, "atoms_around_the_adatom_A": "Ru 0.00 0.00 0.00; Pd 0.23 1.94 -1.37; Pd 0.18 -2.11 -1.14; Pd -2.21 -0.78 -1.16; Pd 2.44 -0.69 -1.12; Pd -2.31 1.85 -1.19; Pd -1.07 0.47 -3.34; Pd 2.76 1.90 -1.23; Pd 1.45 0.48 -3.38; Pd 0.22 -4.05 0.50; Pd -2.15 -3.41 -0.87"}, "saddle of the hop in another direction, whose barrier isn't given": {"energy_over_the_lowest_site_eV": 0.572, "nearest_neighbours_A": "1 Pd at 2.49, 3 Pd at 2.51", "height_over_the_clean_slab's_outermost_atom_A": 1.66, "most_displaced_atom_of_the_slab": "Pd, by 1.67 Å, with its neighbours 1 Pd at 2.55, 2 Pd at 2.62, 1 Pd at 2.73, 1 Pd at 2.98, 1 Pd at 2.99 Å", "adatom's_Bader_charge_e": 0.43, "adatom's_Hirshfeld_moment_muB": 3.04, "cell's_moment_muB": 5.47, "change_in_the_work_function_eV": -0.62, "adatom's_rough_share_of_the_motion_along_the_path": 0.0, "atoms_around_the_adatom_A": "Ru 0.00 0.00 0.00; Pd -1.38 -1.39 -1.55; Pd 1.30 1.30 -1.71; Pd -1.40 1.34 -1.60; Pd 1.34 -1.39 -1.60; Pd -0.13 -0.13 -3.75; Pd -0.63 3.83 -1.57; Pd 3.83 -0.63 -1.57"}, "saddle of the exchange": {"energy_over_the_lowest_site_eV": 0.354, "nearest_neighbours_A": "1 Pd at 2.43, 1 Pd at 2.50, 2 Pd at 2.53, 1 Pd at 2.70, 1 Pd at 2.90", "height_over_the_clean_slab's_outermost_atom_A": 1.04, "most_displaced_atom_of_the_slab": "Pd, by 3.06 Å, with its neighbours 1 Pd at 2.53, 1 Pd at 2.57, 1 Pd at 2.63, 1 Pd at 2.83, 1 Pd at 2.84 Å", "adatom's_Bader_charge_e": 0.42, "adatom's_Hirshfeld_moment_muB": 2.65, "cell's_moment_muB": 4.42, "change_in_the_work_function_eV": -0.35, "adatom's_rough_share_of_the_motion_along_the_path": 0.23, "atoms_around_the_adatom_A": "Ru 0.00 0.00 0.00; Pd -0.76 2.06 -1.04; Pd -1.20 -1.94 -1.02; Pd 1.39 -1.86 -1.00; Pd 2.23 0.85 -0.85; Pd -2.59 0.35 -0.69; Pd 0.14 -0.30 -2.88; Pd 1.37 3.43 -0.67; Pd -2.36 -0.58 -3.23; Pd 0.19 2.24 -3.43; Pd -1.12 3.95 0.60; Pd 2.67 -0.45 -3.21"}, "end of the exchange": {"nearest_neighbours_A": "1 Pd at 2.47, 1 Pd at 2.51, 1 Pd at 2.54, 1 Pd at 2.65, 1 Pd at 2.68, 1 Pd at 2.70, 1 Pd at 2.73, 1 Pd at 2.75, 1 Pd at 2.76, 1 Pd at 2.77", "height_over_the_clean_slab's_outermost_atom_A": -0.14, "most_displaced_atom_of_the_slab": "Pd, by 2.36 Å, with its neighbours 1 Ru at 2.51, 1 Pd at 2.64, 1 Pd at 2.65, 1 Pd at 2.74 Å", "place": "in the place of the atom that it pushed out", "adatom's_Bader_charge_e": 0.43, "adatom's_Hirshfeld_moment_muB": 2.09, "cell's_moment_muB": 3.99, "change_in_the_work_function_eV": -0.37, "atoms_around_the_adatom_A": "Ru 0.00 0.00 0.00; Pd 2.47 -0.08 0.15; Pd -1.05 -1.20 1.94; Pd -2.54 -0.02 0.09; Pd 1.25 2.30 0.44; Pd 0.06 -2.68 0.07; Pd -1.28 2.32 0.46; Pd -1.25 1.27 -2.07; Pd -1.25 -1.37 -2.04; Pd 1.28 1.27 -2.08; Pd 1.28 -1.36 -2.04; Pd -2.49 -2.70 0.16; Pd 2.56 -2.71 0.12; Cu 0.01 -0.10 -3.96; Pd 0.01 3.66 -1.69"}, "other site 1": {"energy_over_the_lowest_site_eV": 0.002, "nearest_neighbours_A": "3 Pd at 2.51, 1 Pd at 2.52", "height_over_the_clean_slab's_outermost_atom_A": 1.66, "most_displaced_atom_of_the_slab": "Pd, by 1.31 Å, with its neighbours 2 Pd at 2.52, 2 Cu at 2.61, 2 Pd at 2.73, 2 Pd at 2.74, 2 Pd at 2.81, 2 Pd at 2.82 Å", "adatom's_Bader_charge_e": 0.45, "adatom's_Hirshfeld_moment_muB": 3.04, "cell's_moment_muB": 5.23, "change_in_the_work_function_eV": -0.55, "atoms_around_the_adatom_A": "Ru 0.00 0.00 0.00; Pd -1.29 1.36 -1.67; Pd -1.29 -1.36 -1.67; Pd 1.30 1.36 -1.67; Pd 1.30 -1.36 -1.67; Pd 0.00 0.00 -3.81; Pd 0.00 -3.73 -1.34; Pd 0.00 3.73 -1.34"}, "other site 2": {"energy_over_the_lowest_site_eV": 0.001, "nearest_neighbours_A": "3 Pd at 2.51, 1 Pd at 2.52", "height_over_the_clean_slab's_outermost_atom_A": 1.66, "most_displaced_atom_of_the_slab": "Pd, by 1.30 Å, with its neighbours 2 Pd at 2.52, 2 Cu at 2.61, 2 Pd at 2.73, 2 Pd at 2.74, 1 Pd at 2.80, 1 Pd at 2.81, 1 Pd at 2.82, 1 Pd at 2.83 Å", "adatom's_Bader_charge_e": 0.45, "adatom's_Hirshfeld_moment_muB": 3.04, "cell's_moment_muB": 5.23, "change_in_the_work_function_eV": -0.55, "atoms_around_the_adatom_A": "Ru 0.00 0.00 0.00; Pd -1.29 -1.36 -1.67; Pd 1.29 1.36 -1.67; Pd -1.29 1.36 -1.67; Pd 1.29 -1.37 -1.67; Pd 0.00 0.00 -3.81; Pd 0.00 -3.73 -1.34; Pd 0.00 3.73 -1.35"}, "rearranged structure": {"energy_over_the_lowest_site_eV": -0.611, "nearest_neighbours_A": "1 Pd at 2.44, 1 Pd at 2.47, 1 Pd at 2.49, 1 Pd at 2.54, 1 Pd at 2.56, 1 Pd at 2.59, 1 Pd at 2.63, 1 Pd at 2.67, 1 Pd at 2.72", "height_over_the_clean_slab's_outermost_atom_A": 0.16, "most_displaced_atom_of_the_slab": "Pd, by 2.47 Å, with its neighbours 1 Ru at 2.47, 2 Pd at 2.62, 1 Pd at 2.72 Å", "adatom's_Bader_charge_e": 0.44, "adatom's_Hirshfeld_moment_muB": 1.72, "cell's_moment_muB": 3.42, "change_in_the_work_function_eV": -0.4, "atoms_around_the_adatom_A": "Ru 0.00 0.00 0.00; Pd -2.44 0.04 0.13; Pd 0.81 -1.64 1.67; Pd 1.23 1.63 1.42; Pd 1.39 1.36 -1.64; Pd 2.53 -0.30 0.20; Pd -1.04 -2.37 -0.17; Pd 0.16 -1.18 -2.35; Pd -1.08 2.44 0.14; Pd -1.13 1.17 -2.19; Pd -2.37 -1.24 -2.38; Pd 2.65 -1.25 -2.36; Pd 1.42 -3.60 0.04; Pd 1.34 3.83 0.02"}}, "in_the_other_searches": {"PBEsol": {"lowest site": {"nearest_neighbours_A": "4 Pd at 2.49", "size_of_the_adatom's_moment_muB": 2.64}}, "RPBE": {"lowest site": {"nearest_neighbours_A": "4 Pd at 2.54", "size_of_the_adatom's_moment_muB": 2.82}}}, "clean_surface": {"work_function_eV": {"r²SCAN+rVV10": 5.31, "PBEsol": 5.36, "RPBE": 5.02}, "top_layer's_d_band_centre_from_the_Fermi_level_eV": {"r²SCAN+rVV10": {"Pd": -2.06}}}, "free_atom": {"moment_muB": {"r²SCAN+rVV10": 4.0, "PBEsol": 4.0, "RPBE": 4.0}}, "notes_on_the_results": {"doubts": ["The search in r²SCAN+rVV10 and PBEsol ended with a site or path that DFT hadn't converged and that might change a barrier.", "The search in r²SCAN+rVV10, PBEsol and RPBE stopped at its limit of paths or time, with rival routes untraced, so a barrier may be too high, and the direction that is called the easiest is only the easiest that was found.", "In PBEsol the routes are those of an earlier round of the search. The last round's corrected potential lost one of them, or put its site or top at a point that DFT hadn't converged, within 0.1 eV.", "r²SCAN+rVV10 converged on a lower minimum than the one given, which the search's last paths don't include, so it may have missed a lower site.", "PBEsol converged on a lower minimum than the one given, which the search's last paths don't include, so it may have missed a lower site.", "The search met a structure in which the atom has gone beneath the surface, or displaced or reacted with its atoms, and which is 0.61 eV lower in r²SCAN+rVV10, 0.91 eV lower in PBEsol and 0.76 eV lower in RPBE. So any barriers are those of a metastable adatom, and the barrier to that structure, which wasn't calculated, may be lower.", "In r²SCAN+rVV10 and PBEsol a path between sites that is lower than the hop leads down into a rearranged structure, on the corrected potential. It wasn't counted as a hop, so the atom may well sink or react before it hops, and no rates are given.", "At the lowest site an atom far from the adatom has moved by 1.3 Å, so its energy probably depends on the cell's size.", "At the saddle of the hop in the easiest direction an atom far from the adatom has moved by 1.3 Å, so its energy probably depends on the cell's size.", "At the saddle of the hop in another direction an atom far from the adatom has moved by 0.6 Å, so its energy probably depends on the cell's size.", "At the saddle of the exchange an atom far from the adatom has moved by 1.3 Å, so its energy probably depends on the cell's size.", "At the end of the exchange an atom far from the adatom has moved by 1.3 Å, so its energy probably depends on the cell's size.", "At the other site 1 an atom far from the adatom has moved by 1.3 Å, so its energy probably depends on the cell's size.", "At the other site 2 an atom far from the adatom has moved by 1.3 Å, so its energy probably depends on the cell's size.", "At the rearranged structure an atom far from the adatom has moved by 1.3 Å, so its energy probably depends on the cell's size."]}, "run_times": ["r²SCAN+rVV10 relaxation of a bulk metal in the DFT code (1 atoms): 8 s on 8 vCPUs (AMD EPYC).", "r²SCAN+rVV10 relaxation of a clean slab (96 atoms): 616 s on 16 vCPUs (AMD EPYC).", "search for sites and paths on the learned potential PET-MAD-S v1.6.0 (97 atoms): 1,453 s on 8 vCPUs (AMD EPYC).", "r²SCAN+rVV10 single points that steer the search in the DFT code, 66 runs (97 atoms): 155 to 1,301 s each on 16 vCPUs (AMD EPYC, AMD EPYC 9755, AMD EPYC 9R45, Intel Xeon, Intel Xeon 6975P-C, Intel Xeon Platinum 8259CL, Intel Xeon Platinum 8488C).", "search for sites and paths on the learned potential PET-OMat-S v1.0.0, corrected to the DFT points so far (97 atoms): 2,832 s on 8 vCPUs (Intel Xeon).", "search for sites and paths on the learned potential PET-OMat-S v1.0.0, corrected to the DFT points so far, 18 runs (97 atoms): 5,137 to 22,730 s each on 16 vCPUs (AMD EPYC, Intel Xeon).", "r²SCAN+rVV10 points that settle a minimum, and its search for lower states, in the DFT code, 9 runs (97 atoms): 607 to 2,064 s each on 16 vCPUs (AMD EPYC, Intel Xeon).", "r²SCAN+rVV10 points that settle a saddle, and its search for lower states, in the DFT code, 27 runs (97 atoms): 432 to 5,787 s each on 16 vCPUs (AMD EPYC, AMD EPYC 9755, Intel Xeon, Intel Xeon 6975P-C).", "r²SCAN+rVV10 single points that steer the search in the DFT code, 24 runs (97 atoms): 13 to 44 s each on one H100.", "r²SCAN+rVV10 points that settle a saddle, and its search for lower states, in the DFT code, 9 runs (97 atoms): 48 to 168 s each on one H100.", "r²SCAN+rVV10 single point of a clean slab, with the search for lower states, in the DFT code (96 atoms): 891 s on 16 vCPUs (AMD EPYC).", "r²SCAN+rVV10 states of a free atom in the DFT code (1 atoms): 40 s on 8 vCPUs (AMD EPYC).", "PBEsol relaxation of a bulk metal in the DFT code (1 atoms): 7 s on 8 vCPUs (AMD EPYC).", "PBEsol relaxation of a clean slab, 2 runs (96 atoms): 24 to 337 s each on 16 vCPUs (AMD EPYC).", "PBEsol single point of a clean slab, with the search for lower states, in the DFT code (96 atoms): 397 s on 16 vCPUs (Intel Xeon).", "PBEsol states of a free atom in the DFT code (1 atoms): 14 s on 8 vCPUs (AMD EPYC).", "PBEsol points that settle a minimum, and its search for lower states, in the DFT code, 9 runs (97 atoms): 33 to 82 s each on one H100.", "PBEsol points that settle a saddle, and its search for lower states, in the DFT code, 21 runs (97 atoms): 32 to 103 s each on one H100.", "PBEsol single points that steer the search in the DFT code, 40 runs (97 atoms): 12 to 38 s each on one H100.", "RPBE relaxation of a bulk metal in the DFT code (1 atoms): 6 s on 8 vCPUs (AMD EPYC).", "RPBE relaxation of a clean slab, 2 runs (96 atoms): 24 to 312 s each on 16 vCPUs (AMD EPYC).", "RPBE single point of a clean slab, with the search for lower states, in the DFT code (96 atoms): 495 s on 16 vCPUs (Intel Xeon).", "RPBE states of a free atom in the DFT code (1 atoms): 16 s on 8 vCPUs (AMD EPYC).", "RPBE points that settle a minimum, and its search for lower states, in the DFT code, 9 runs (97 atoms): 32 to 55 s each on one H100.", "RPBE points that settle a saddle, and its search for lower states, in the DFT code, 13 runs (97 atoms): 38 to 188 s each on one H100.", "RPBE single points that steer the search in the DFT code, 32 runs (97 atoms): 14 to 28 s each on one H100.", "r²SCAN+rVV10 relaxation of a clean slab (96 atoms): 14 s on one H100.", "r²SCAN+rVV10 single point of a clean slab, with the search for lower states, in the DFT code (96 atoms): 38 s on one H100.", "PBEsol relaxation of a clean slab (96 atoms): 15 s on one H100.", "PBEsol single point of a clean slab, with the search for lower states, in the DFT code (96 atoms): 29 s on one H100.", "RPBE relaxation of a clean slab (96 atoms): 13 s on one H100.", "RPBE single point of a clean slab, with the search for lower states, in the DFT code (96 atoms): 28 s on one H100."]}